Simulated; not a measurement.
{"formula": "LaMn2Ge2", "space_group": "I4/mmm", "property": "thermal expansion", "method": {"name": "the quasi-harmonic approximation to first order (Grüneisen's relation), by finite displacements in r²SCAN", "program": "The DFT code for the forces and stresses, with our own scripts for the phonons and their sums", "known_error": "In our test of r²SCAN on 24 metals, mostly elements, the mean coefficient near 300 K was typically 10% from the measured one, and nine in ten were within 27%, while along an axis r²SCAN and PBEsol differed by up to 7 × 10⁻⁶/K in seven metals, and by 17 in a layered one."}, "notes": ["The phonons are frozen waves at 3 special wavevectors, in supercells of up to 60 atoms, with the crystal pulled and pushed by up to 0.8%.", "The modes and the stiffness are kept as at 0 K, so above 300 K a real crystal's coefficient usually rises further than these do.", "The full quasi-harmonic approximation, which lets the crystal soften as it swells, is no surer than the first order. Here the full approximation takes each frequency as a straight line in the strain. In our test on seven cubic crystals, a fifth to a third of its rise over the first-order value came from that simplification.", "The listed modes are at the volume of 0 K, and their Grüneisen parameters are for pressure from all sides. A single mode's is less sure than a group's, above all at a low frequency.", "In a metal the axes are much less sure than their mean.", "Left out are defects, melting and other changes of phase, and any anharmonicity beyond the modes' shift with strain.", "The spins are held in their order of 0 K at every temperature, so the change of volume as that order is lost, as in Invar, is left out too, as is their heat capacity.", "Heat's excitation of an ion's low-lying d or f levels isn't calculated, so where such levels are unequally filled the axes can be far off.", "In our test of r²SCAN on magnetic metals, the mean coefficient was 1% too high for Fe, 18% too high for Co, 19% too low for Ni (against values from memory), and 2.4 times the measured one for Cr, which is near its Néel point.", "A mean coefficient is over the directions, and at one temperature unless a range is named. The bulk moduli are Reuss's bound. Those at 0 and 300 K are the static lattice's at those temperatures' volumes, so they have only the softening that comes from swelling. The modes are grouped by frequency, and their Grüneisen parameters are weighted by heat capacity. Those, the thermal pressures and any compliances are at the volume of 0 K with zero-point motion, and the mean coefficient is the thermal pressure over three times the modulus there.", "Wavevectors q are in the reciprocal axes of the conventional cell.", "The remaining notes are on the crystal's structure and ground state.", "r²SCAN can give a metal moments that are too large, or that the real one lacks, and can choose the wrong order.", "r²SCAN's large moments on Mn made several metals' volumes over 5% too large in our tests."], "caution": "Some of these results are doubtful; see the notes after them.", "structure": {"cell": {"a": 4.235, "c": 11}, "sites": [["La", "2a", 0, 0, 0], ["Mn", "4d", 0, 0.5, 0.25], ["Ge", "4e", 0, 0, 0.3798]], "relaxed_in": "r²SCAN", "starting_structure": "a calculated one from the Materials Project"}, "values": {"mean_linear_expansion_at_300_K_1e-6_per_K": 12.9, "expansion_by_axis_at_300_K_1e-6_per_K": {"a": 10.1, "b": 10.1, "c": 18.4}, "thermal_pressure_by_axis_at_300_K_MPa_per_K": {"a": 2.8, "b": 2.8, "c": 3.2}, "compliances_at_0_K_per_TPa": {"S11 + S12": 6.41, "S13": -2.47, "S33": 10.0}, "mean_linear_expansion_by_temperature_1e-6_per_K": {"100 K": 9.0, "200 K": 12.1, "300 K": 12.9, "400 K": 13.2, "500 K": 13.3, "700 K": 13.4, "1000 K": null, "1300 K": null}, "mean_linear_expansion_from_300_to_1000_K_1e-6_per_K": null, "fully_quasi_harmonic_expansion_at_300_K_1e-6_per_K": 13.7, "mean_gruneisen_parameter_at_300_K": 1.48, "mean_frequency_by_third_of_the_modes_cm-1": {"lowest": 91, "middle": 147, "highest": 224}, "gruneisen_parameter_by_third_of_the_modes": {"lowest": 1.5, "middle": 1.5, "highest": 1.6}, "part_of_mean_expansion_by_third_of_the_modes_1e-6_per_K": {"lowest": 4.4, "middle": 4.2, "highest": 4.3}, "thermal_pressure_at_300_K_MPa_per_K": 3.0, "zero_point_swelling_percent_of_volume": 0.46, "volume_at_300_K_Å3_per_atom": 19.99, "density_at_300_K_g_per_cm3": 6.55, "static_bulk_modulus_GPa": 78, "bulk_modulus_at_0_K_GPa": 77, "bulk_modulus_at_300_K_GPa": 75, "heat_capacity_at_constant_pressure_at_300_K_J_per_K_mol_atoms": 24.4, "specific_heat_at_300_K_J_per_g_K": 0.31, "electrons_part_of_heat_capacity_J_per_K_mol_atoms": 0.3, "calculated_wavevectors": [{"at": "q = (0, 0, 1/2)", "percent_of_zone": 11.1, "modes_as_cm-1_and_gruneisen_parameter": [[44, 1.4], [44, 1.4], [44, 1.3], [44, 1.3], [63, 1.8], [63, 1.8], [94, 1.3], [94, 1.3], [98, 1.4], [98, 1.4], [111, 2.1], [111, 2.1], [113, 2.3], [123, 2.1], [123, 2.1], [123, 1.9], [168, 1.4], [170, 1.86], [173, 1.89], [183, 1.53], [223, 1.46], [223, 1.46], [225, 1.41], [225, 1.41], [233, 1.57], [234, 1.48], [234, 1.48], [234, 1.51], [236, 1.54], [236, 1.54]]}, {"at": "q = (1/3, 0, 1/2)", "percent_of_zone": 44.4, "modes_as_cm-1_and_gruneisen_parameter": [[71, 0.9], [72, 1.0], [74, 1.6], [75, 1.7], [94, 2.2], [95, 1.4], [97, 1.8], [99, 1.2], [105, 2.1], [111, 1.6], [111, 1.6], [113, 2.0], [125, 1.3], [129, 1.5], [135, 1.2], [135, 1.1], [162, 1.4], [170, 1.51], [183, 1.73], [188, 1.73], [215, 1.56], [216, 1.6], [222, 1.49], [223, 1.6], [224, 1.44], [226, 1.47], [228, 1.79], [229, 1.48], [233, 1.44], [233, 1.51]]}, {"at": "q = (1/3, 1/3, 1/2)", "percent_of_zone": 44.4, "modes_as_cm-1_and_gruneisen_parameter": [[82, 1.1], [82, 0.9], [94, 1.1], [95, 1.5], [95, 1.7], [97, 1.0], [107, 1.7], [108, 1.7], [118, 1.4], [120, 1.0], [121, 1.0], [125, 1.4], [133, 1.8], [138, 1.8], [145, 1.2], [145, 1.3], [169, 1.4], [169, 1.4], [175, 1.5], [179, 1.52], [200, 1.53], [201, 1.48], [221, 1.66], [222, 1.46], [222, 1.64], [225, 1.55], [225, 1.54], [226, 1.76], [236, 1.89], [236, 1.54]]}]}, "ground_state": {"method": "r²SCAN", "program": "dft", "energy_above_hull_meV_per_atom": 0, "magnetic_order": "antiferromagnetic"}, "notes_on_the_results": {"notes": ["As a check, a set that samples the zone more coarsely (2 special wavevectors, in supercells of up to 40 atoms) gives a mean coefficient of 12.5 × 10⁻⁶/K and a mean Grüneisen parameter of 1.44, both at 300 K. Along an axis the two sets' coefficients differ by up to 0.9 × 10⁻⁶/K. Both sets were chosen by the learned potential PET-OMat, which gives 12.8 × 10⁻⁶/K for the mean coefficient at 300 K, on a structure that the potential relaxed and DFT didn't.", "By 1000 K its length along an axis has changed by over 1.7%, beyond which this first-order theory isn't trusted. At face value, and if the crystal stays solid, its mean coefficients in 10⁻⁶/K are 13.4 at 1000 K, 13.4 at 1300 K and an average of 13.3 from 300 to 1000 K, none of which is counted as a result.", "In the coarser set of wavevectors, the Grüneisen parameters of the groups of modes differ by up to 0.11, and their mean frequencies by up to 6%.", "No mode at these wavevectors has a negative Grüneisen parameter.", "In DFT the crystal has no imaginary mode at the wavevectors that were calculated for these numbers, near the volume that zero-point motion gives it. The electrons are smeared by 0.25 eV, which can hide an instability that comes from states near the Fermi level. The crystal is stable throughout the zone in the learned potential PET-OMat, on a structure that the potential relaxed and DFT didn't.", "The modes are counted in a larger cell than the crystal's primitive one, so each listed wavevector also has those that are folded onto it.", "A separate calculation of its harmonic spectrum, by frozen waves, found no imaginary mode at its own wavevectors.", "The remaining notes are on the crystal's structure and ground state.", "In its magnetic order, a distortion shifts atoms by up to 0.03 Å, which is averaged out in the structure that is given."]}, "run_times": {"this_property": ["The learned potential PET-OMat, relaxation, and quasi-harmonic phonons in supercells (10-atom unit cell): 1.7 min on 4 vCPUs (AMD EPYC).", "r²SCAN single point, 108 runs (spin-polarised): from 20 s (20 atoms, 144 k-points) to 11 min (60 atoms, 30 k-points) on 16 vCPUs (AMD EPYC), summing to 4.5 h.", "Together these used 72 vCPU-hours."]}}